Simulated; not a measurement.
{"material": "amorphous SiO₂/largely crystalline HfO₂ with an oxide layer of 75% W and 25% Ge", "family": "dipole layers between amorphous silica and largely crystalline hafnia", "design": {"dopant": "W", "codopant": "Ge", "share": 25}, "added_cations_1e14_per_cm2": {"Ge": 1.81, "W": 5.44}, "method": "Learned potentials made this structure. NEP89 quenched the two films, and PET-MAD relaxed them, and then, with every mass set to 25 u, melted the middle of the stack at 5000 K, held it at 3200 K for 4.5 ps, cooled it to 1400 K in 9 ps and then to 100 K, and relaxed it. r²SCAN at 500 eV (PAW, Γ point, dipole correction) then relaxed it for up to 12 steps, towards 0.12 eV/Å. Atoms tagged 0 stayed where the potentials put them, and those tagged 2 moved as one body. The undoped stacks' and crystalline oxides' values were calculated beforehand in the DFT code, with the same PAW files. A threshold shift is the vacuum step of a blank, which is the same stack with a layer of HfO₂, less this stack's.", "check_against_measurements": "This method missed its check: for six elements, differences between mean shifts were 0.32 V off, where 0.25 was allowed and predicting no change gives 0.44. That supports a large change's direction, and not its size. The other quantities are unchecked. No measured shift was compared for Ge. No measured shift was compared for W.", "limits": "There is no silicon channel, gate metal or fixed charge, and the layer was put at the interface by hand. The potentials have no explicit long-range electrostatics. PET-MAD's energies favour large dipoles more than r²SCAN's do, so it probably exaggerates differences between layers. The slab's free faces can set its gap. The melt's height is fixed by an assumed volume for each oxide, which the added thickness mostly repeats.", "note": "This is one small glass. Its step scatters from glass to glass by 0.6 to 1.2 V, depending on the layer, so only the mean of many is a prediction. A state's shares are as the DFT code divides it among the atoms, and another division would give other shares.", "zero_of_the_shifts": "The blank only adds HfO₂ to HfO₂, which should shift nothing, yet its vacuum step lies 0.26 ± 0.05 V from that of the stack with no layer, for an unknown cause. So the zero of these shifts is unsure by about that much, and those from the blank were mostly more negative than the measured ones.", "threshold_shift_of_all_cells_V": {"mean": -0.291, "standard_error": 0.09, "cells": 120, "mean_from_the_stack_with_no_layer": -0.028}, "r2SCAN": {"vacuum_step_hafnia_less_silica_eV": -1.876, "slab_gap_eV": 2.746, "highest_filled_state_shares": {"Si": 0.02, "O": 0.96, "Hf": 0.0, "W": 0.01, "Ge": 0.0}, "lowest_empty_state_shares": {"Si": 0.01, "O": 0.4, "Hf": 0.01, "W": 0.57, "Ge": 0.01}, "threshold_shift_V": 1.255, "largest_force_left_eV_per_angstrom": 0.075, "dopants": {"Ge": {"effective_coordination_number": 3.94, "oxygen_bond_angstrom": 1.745, "share_of_its_oxygens_on_Si": 0.12, "share_of_its_oxygens_on_Hf": 0.62}, "W": {"effective_coordination_number": 4.43, "oxygen_bond_angstrom": 1.827, "share_of_its_oxygens_on_Si": 0.27, "share_of_its_oxygens_on_Hf": 0.46}}, "Si_O_Si_bridges": 43, "oxygens_on_one_Si": 10, "O_O_bonds": 0}, "structure_from_the_learned_potentials": {"cell_angstrom": [10.5, 10.5, 31.0], "elements": "Si O O Si Si O O O O Si O O O Si O Si O Si O O O O Si O Si Si Si Si O O Si O O O Si Si Si Si O O O O Si O O O Si O O O O O O O O Si O O O O O O O O O Si O Si O Si O Si O O O Hf O O Hf O Hf Hf Hf O O Hf Hf O Hf O O O Hf O Hf O O O O O Hf Hf O O Hf O Hf O O O O O O Hf Hf O O Hf O O O O O Hf O Hf O O O Hf O Hf O O O Hf Hf O O Hf O O O O O O O W O O W O O O O W O O O W Ge O O Ge W O O O O O O O W O", "tags": "011110101110101011011100011100110011010010000101001111111101111000100001212211212121211222211211112122212211112111122122121122222212211212112121111111111111111111111111111111", "positions_angstrom": [[6.169, 8.598, 8.757], [0.532, 0.06, 11.947], [9.939, 3.2, 9.862], [9.726, 10.051, 11.165], [6.446, 4.372, 11.326], [3.147, 6.063, 6.998], [2.777, 5.067, 11.007], [7.966, 6.501, 6.255], [5.622, 8.65, 10.36], [8.172, 7.953, 12.525], [6.786, 3.332, 12.476], [3.481, 0.656, 8.418], [5.884, 5.821, 11.8], [1.668, 5.991, 7.688], [6.704, 7.829, 13.165], [1.436, 3.488, 6.389], [2.687, 7.66, 17.775], [2.874, 8.322, 12.417], [7.749, 8.847, 8.949], [2.328, 3.88, 14.278], [5.139, 0.86, 10.442], [1.796, 7.374, 11.667], [9.06, 3.06, 6.735], [9.16, 4.525, 7.379], [2.323, 1.757, 8.606], [9.432, 4.328, 10.88], [5.517, 6.688, 13.103], [1.595, 6.113, 10.683], [2.502, 4.258, 5.376], [5.231, 5.897, 5.598], [8.848, 7.884, 9.663], [7.868, 4.632, 10.515], [0.892, 1.212, 9.127], [1.892, 6.64, 9.168], [5.03, 9.945, 11.247], [1.154, 10.461, 13.443], [6.396, 6.218, 6.742], [1.686, 4.566, 15.607], [6.425, 4.864, 7.679], [9.197, 1.808, 7.768], [7.776, 6.702, 16.107], [5.918, 7.503, 7.598], [6.14, 3.351, 7.102], [2.119, 2.193, 7.053], [5.834, 2.175, 8.172], [2.933, 2.951, 9.48], [3.899, 4.96, 6.025], [5.776, 4.349, 19.548], [10.445, 3.09, 5.794], [4.702, 3.563, 6.353], [0.448, 5.592, 15.169], [3.253, 2.776, 12.038], [0.086, 5.498, 10.834], [2.063, 9.119, 13.567], [4.092, 7.444, 12.992], [3.572, 3.685, 10.756], [5.154, 3.857, 10.45], [9.081, 0.748, 10.277], [7.493, 2.953, 6.22], [2.956, 6.081, 21.573], [8.309, 7.234, 11.07], [10.08, 8.844, 10.114], [3.488, 9.496, 11.472], [9.209, 6.753, 8.586], [0.376, 6.528, 6.768], [5.028, 0.92, 8.836], [8.635, 9.476, 12.233], [9.854, 1.72, 9.25], [5.696, 10.062, 8.336], [9.309, 6.097, 7.138], [1.32, 4.409, 7.749], [2.961, 2.554, 13.597], [7.351, 10.028, 23.806], [5.66, 8.653, 22.023], [2.097, 2.293, 25.572], [5.601, 3.664, 24.097], [8.444, 4.772, 19.42], [0.207, 2.786, 19.487], [3.853, 6.248, 25.199], [8.872, 6.183, 21.499], [2.101, 3.663, 24.099], [7.494, 1.215, 21.642], [9.1, 8.915, 24.099], [10.058, 0.646, 17.208], [5.604, 5.103, 25.623], [7.391, 4.639, 21.247], [7.489, 7.83, 21.386], [7.349, 7.503, 23.615], [0.353, 6.25, 25.199], [0.348, 7.502, 23.615], [9.101, 7.544, 25.572], [1.892, 8.415, 21.981], [3.726, 1.002, 21.602], [5.603, 10.353, 25.622], [0.893, 1.984, 17.862], [0.548, 6.362, 20.038], [9.065, 3.5, 22.03], [7.296, 3.777, 17.31], [2.098, 7.543, 25.574], [5.279, 5.916, 17.165], [2.1, 8.914, 24.101], [7.353, 6.249, 25.198], [3.846, 7.502, 23.616], [7.448, 2.546, 20.208], [0.351, 1.0, 25.197], [0.351, 10.027, 23.809], [0.421, 9.787, 21.262], [7.558, 9.683, 17.397], [5.632, 0.862, 21.988], [6.253, 6.272, 21.259], [0.347, 2.251, 23.613], [6.767, 2.98, 14.927], [1.625, 0.899, 21.69], [0.292, 2.515, 21.396], [2.68, 9.676, 18.398], [9.101, 10.353, 25.623], [3.844, 2.251, 23.613], [4.128, 4.502, 20.732], [0.353, 4.779, 23.81], [2.102, 10.352, 25.623], [1.593, 4.057, 21.931], [5.598, 2.294, 25.568], [1.196, 3.449, 16.633], [3.933, 7.915, 21.301], [2.104, 5.101, 25.624], [3.851, 1.0, 25.197], [9.098, 2.294, 25.568], [3.851, 4.778, 23.809], [5.599, 7.544, 25.571], [9.101, 3.665, 24.097], [5.652, 3.829, 22.055], [7.352, 1.001, 25.196], [3.85, 10.027, 23.809], [9.517, 0.839, 21.412], [4.315, 6.965, 19.588], [5.6, 8.915, 24.098], [1.01, 6.11, 21.932], [7.346, 2.254, 23.612], [3.606, 9.784, 20.473], [6.623, 4.957, 15.81], [9.102, 5.103, 25.623], [9.204, 8.835, 21.996], [7.352, 4.78, 23.807], [1.982, 1.294, 13.774], [7.125, 10.032, 20.183], [10.423, 10.324, 14.477], [4.851, 9.434, 18.125], [6.066, 1.274, 14.03], [3.637, 2.63, 20.621], [4.396, 2.134, 14.222], [9.427, 6.66, 15.413], [5.972, 1.518, 18.246], [10.028, 8.241, 16.05], [3.079, 4.779, 18.936], [2.797, 5.468, 16.362], [8.473, 3.116, 13.854], [6.026, 0.284, 15.397], [8.298, 7.666, 19.401], [9.483, 3.718, 12.394], [3.665, 6.162, 17.916], [6.647, 3.096, 18.702], [9.766, 2.592, 14.829], [9.176, 7.286, 13.683], [0.184, 9.927, 16.15], [6.39, 10.245, 18.489], [7.887, 1.309, 13.554], [0.933, 9.479, 19.441], [2.545, 1.155, 18.42], [1.848, 9.847, 16.569], [5.631, 10.471, 12.693], [5.504, 5.741, 14.386], [9.822, 6.13, 17.517], [9.389, 6.258, 19.222], [8.386, 4.885, 14.682]]}, "structure_after_r2SCAN": {"cell_angstrom": [10.5, 10.5, 31.0], "elements": "Si O O Si Si O O O O Si O O O Si O Si O Si O O O O Si O Si Si Si Si O O Si O O O Si Si Si Si O O O O Si O O O Si O O O O O O O O Si O O O O O O O O O Si O Si O Si O Si O O O Hf O O Hf O Hf Hf Hf O O Hf Hf O Hf O O O Hf O Hf O O O O O Hf Hf O O Hf O Hf O O O O O O Hf Hf O O Hf O O O O O Hf O Hf O O O Hf O Hf O O O Hf Hf O O Hf O O O O O O O W O O W O O O O W O O O W Ge O O Ge W O O O O O O O W O", "tags": "011110101110101011011100011100110011010010000101001111111101111000100001212211212121211222211211112122212211112111122122121122222212211212112121111111111111111111111111111111", "positions_angstrom": [[6.169, 8.598, 8.757], [0.537, -0.008, 12.012], [9.931, 3.212, 9.823], [9.738, 10.016, 11.196], [6.455, 4.363, 11.311], [3.147, 6.063, 6.998], [2.754, 5.037, 11.016], [7.966, 6.501, 6.255], [5.623, 8.614, 10.346], [8.192, 7.874, 12.546], [6.832, 3.32, 12.447], [3.481, 0.656, 8.418], [5.899, 5.787, 11.845], [1.668, 5.991, 7.688], [6.735, 7.768, 13.217], [1.436, 3.488, 6.389], [2.762, 7.17, 18.328], [2.912, 8.25, 12.437], [7.749, 8.847, 8.949], [2.411, 3.722, 14.443], [5.125, 0.826, 10.446], [1.807, 7.332, 11.692], [9.06, 3.06, 6.735], [9.16, 4.525, 7.379], [2.323, 1.757, 8.606], [9.424, 4.34, 10.834], [5.55, 6.626, 13.17], [1.593, 6.099, 10.676], [2.502, 4.258, 5.376], [5.231, 5.897, 5.598], [8.841, 7.878, 9.664], [7.859, 4.64, 10.476], [0.892, 1.212, 9.127], [1.892, 6.64, 9.168], [5.02, 9.894, 11.224], [1.188, 10.36, 13.49], [6.396, 6.218, 6.742], [1.638, 4.317, 15.74], [6.425, 4.864, 7.679], [9.197, 1.808, 7.768], [7.786, 6.453, 16.172], [5.918, 7.503, 7.598], [6.14, 3.351, 7.102], [2.119, 2.193, 7.053], [5.834, 2.175, 8.172], [2.925, 2.92, 9.526], [3.899, 4.96, 6.025], [5.975, 3.794, 19.629], [10.445, 3.09, 5.794], [4.702, 3.563, 6.353], [0.438, 5.349, 15.233], [3.294, 2.787, 12.113], [0.071, 5.511, 10.804], [2.137, 9.05, 13.603], [4.122, 7.372, 13.033], [3.568, 3.665, 10.794], [5.145, 3.848, 10.464], [9.121, 0.748, 10.324], [7.493, 2.953, 6.22], [2.992, 5.451, 21.715], [8.295, 7.209, 11.064], [10.077, 8.829, 10.122], [3.494, 9.422, 11.469], [9.209, 6.753, 8.586], [0.376, 6.528, 6.768], [5.028, 0.92, 8.836], [8.683, 9.395, 12.284], [9.854, 1.72, 9.25], [5.696, 10.062, 8.336], [9.309, 6.097, 7.138], [1.32, 4.409, 7.749], [3.007, 2.444, 13.649], [7.418, 9.314, 23.975], [5.732, 7.948, 22.156], [2.164, 1.579, 25.74], [5.668, 2.95, 24.265], [8.628, 4.217, 19.477], [0.216, 2.264, 19.674], [3.92, 5.534, 25.368], [8.966, 5.454, 21.713], [2.168, 2.949, 24.267], [7.527, 0.705, 21.657], [9.167, 8.2, 24.268], [10.218, 0.302, 17.285], [5.671, 4.388, 25.791], [7.563, 3.93, 21.322], [7.543, 7.037, 21.644], [7.416, 6.788, 23.784], [0.42, 5.535, 25.368], [0.415, 6.787, 23.783], [9.168, 6.83, 25.741], [1.955, 7.827, 22.158], [3.825, 0.471, 21.746], [5.67, 9.639, 25.79], [0.949, 1.684, 17.986], [0.595, 5.822, 20.174], [9.057, 2.724, 22.189], [7.405, 3.517, 17.288], [2.165, 6.829, 25.743], [5.28, 5.478, 17.272], [2.167, 8.199, 24.269], [7.42, 5.535, 25.367], [3.913, 6.787, 23.784], [7.622, 1.994, 20.146], [0.418, 0.286, 25.365], [0.418, 9.313, 23.977], [0.453, 9.147, 21.449], [7.566, 9.138, 17.384], [5.712, 0.184, 22.131], [6.304, 5.47, 21.525], [0.414, 1.537, 23.781], [6.795, 2.802, 14.887], [1.694, 0.275, 21.814], [0.346, 1.824, 21.543], [2.68, 9.245, 18.551], [9.168, 9.638, 25.791], [3.911, 1.537, 23.782], [4.411, 4.029, 20.87], [0.42, 4.064, 23.978], [2.169, 9.638, 25.792], [1.556, 3.398, 22.076], [5.665, 1.58, 25.736], [1.132, 3.166, 16.721], [3.952, 7.346, 21.426], [2.171, 4.387, 25.793], [3.918, 0.286, 25.366], [9.165, 1.58, 25.737], [3.918, 4.063, 23.978], [5.666, 6.83, 25.739], [9.168, 2.951, 24.265], [5.87, 3.038, 22.176], [7.419, 0.286, 25.364], [3.917, 9.313, 23.978], [9.527, 0.172, 21.583], [4.52, 6.251, 19.852], [5.667, 8.201, 24.267], [1.047, 5.401, 22.058], [7.414, 1.539, 23.781], [3.67, 9.21, 20.612], [6.634, 4.732, 15.84], [9.169, 4.389, 25.791], [9.24, 8.131, 22.164], [7.419, 4.066, 23.975], [1.999, 1.209, 13.79], [7.124, 9.748, 20.106], [10.536, 10.148, 14.594], [4.83, 9.102, 18.181], [6.112, 1.114, 14.031], [3.783, 2.143, 20.834], [4.428, 1.929, 14.25], [9.391, 6.409, 15.379], [6.166, 1.148, 18.067], [9.993, 7.969, 16.048], [3.247, 4.185, 19.073], [2.699, 5.198, 16.601], [8.497, 2.986, 13.75], [6.176, 0.074, 15.36], [8.282, 7.075, 19.655], [9.491, 3.697, 12.338], [3.704, 5.655, 18.128], [6.872, 2.664, 18.647], [9.832, 2.44, 14.656], [9.175, 7.09, 13.663], [0.303, 9.572, 16.212], [6.43, 9.857, 18.423], [7.892, 1.205, 13.409], [0.95, 8.984, 19.62], [2.541, 0.728, 18.48], [1.897, 9.172, 16.703], [5.642, 10.363, 12.678], [5.564, 5.658, 14.449], [9.835, 5.828, 17.598], [9.465, 5.767, 19.304], [8.4, 4.704, 14.672]]}, "run_times": ["melt and quench of 2 cells with the learned potential PET-MAD, 64 runs (174 atoms): 2,269 to 6,109 s each on 4 vCPUs (AMD EPYC, Intel Xeon).", "r²SCAN relaxation, 127 runs (174 atoms): 127 to 1,361 s each on 16 vCPUs (AMD EPYC, Intel Xeon).", "HSE06 single point, 4 runs (174 atoms): 421 to 807 s each on 16 vCPUs (AMD EPYC, Intel Xeon)."]}